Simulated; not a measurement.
{"formula": "ThCo9Si2", "space_group": "I4_1/amd", "property": "magnetocrystalline anisotropy and orbital moments", "method": {"name": "r²SCAN with spin–orbit coupling, in the projected form, by second variation, summed by tetrahedra, without the spins' canting", "program": "dft", "known_error": "On 20 ferromagnetic metals in our tests, given their measured structures and orders, it had the measured easy direction for 16 and the anisotropy constant within a factor of two for 10, but another order can reverse its sign. r²SCAN has no unique form for spins that can tilt. On 60 random magnets with small cells, in the DFT code but with smearing, older PAW data and coarser k-meshes, the spin–orbit part in its multicollinear form, which we trust less, differed from the projected form's by a median of 21%, and had the other sign for 6."}, "notes": ["The anisotropy field is 2K/M, the magnetic hardness is √(K/μ₀M²), and the bound on the energy product is for a coercivity as large as that field.", "With so heavy an element, second variation can be a third off a self-consistent result.", "The anisotropy is for 0 K, and includes the dipolar energy. We haven't tested the orbital moments against measurements.", "An element's sites are numbered as they come in the structure.", "The remaining notes are on the crystal's structure and ground state.", "r²SCAN puts the magnetic metals Cr, Fe and Co too low in energy beside many of their compounds, so one that has been made can seem unstable, most of all where that element is among its competing phases.", "r²SCAN can give a metal moments that are too large, or that the real one lacks, and can choose the wrong order."], "values": {"anisotropy_constant_MJ_per_m3": 0.66, "anisotropy_energy_meV_per_magnetic_atom": 0.069, "easy_axis": "c", "direction_is_clear_of_the_k_point_error": true, "anisotropy_field_T": 1.7, "magnetic_hardness_parameter": 0.93, "bound_on_the_energy_product_kJ_per_m3": 192, "spin_magnetisation_T": 0.98, "orbital_moments_μB": {"spins along c": {"Th": -0.026, "Co1": 0.051, "Co2": 0.075}, "spins along a": {"Th": -0.025, "Co1": 0.094, "Co2": 0.068}}}, "structure": {"origin_choice": 2, "cell": {"a": 9.567, "c": 6.58}, "sites": [["Th", "4a", 0, 0.75, 0.125], ["Co", "4b", 0, 0.25, 0.375], ["Co", "32i", 0.1225, 0.0406, 0.1944], ["Si", "8d", 0, 0, 0.5]], "relaxed_in": "r²SCAN", "starting_structure": "a calculated one from the Materials Project"}, "ground_state": {"method": "r²SCAN", "program": "dft", "energy_above_hull_meV_per_atom": 82, "magnetic_order": "ferromagnetic"}, "notes_on_the_results": {"notes": ["Spin–orbit coupling is added to the collinear state by second variation. In r²SCAN the spin moments within atomic spheres are Th −0.24, Co1 1.59, Co2 1.59, Si −0.07 μB.", "The easy axis is c. Spins at right angles to it, along a, cost 0.069 meV per magnetic atom more, so K = 0.66 MJ/m³, to within about 0.03 from the k-points and how they are summed.", "In meV per magnetic atom, the energy along a less that along c is made of +0.061 from spin–orbit coupling in second variation with smearing, +0.007 from removing the smearing and +0.001 from the dipolar fields between the atoms (without a sample's shape). Half the change in each element's spin–orbit energy is Th −0.009, Co +0.082, Si −0.001. That splits what two elements cause together equally between them, and would add up to the first part if second order were exact.", "Orbital moments are means over a site's atoms, projected on orthogonalised (Löwdin) atomic orbitals, in second variation, and positive where parallel to the atom's spin.", "The dipolar part is summed over the spin density of the run without spin–orbit coupling. It leaves out each atom's field on itself, taking an atom to be all the points that lie nearest to it.", "In its projected form, r²SCAN sees the spin density only along the direction that is being tested, so a tilt of the spins away from that direction has no exchange field. Symmetry lets the spins cant when they lie along some of these directions. The projected form leaves out the energy of that canting, which can exceed the whole anisotropy, and reverse its sign.", "The finest k-mesh has 5,832 points. The directions' energies are summed on it by tetrahedra, which have no smearing but converge more slowly with the k-mesh. The density, the spin and orbital moments and the elements' shares have a Gaussian smearing of 0.1 eV. The PAW data and the cutoff, of 561 eV, are the defaults of the DFT code."]}, "run_times": {"this_property": ["r²SCAN single point (24 atoms, 6×6×6 k-mesh, spin-polarised): 35 s on 8 vCPUs (Intel Xeon).", "NumPy and SciPy, dipolar sum over the spin density: 9 s on 8 vCPUs (Intel Xeon).", "r²SCAN single point with force-theorem magnetic anisotropy, continued from the converged state, 2 runs (24 atoms, 6×6×6 k-mesh, spin-polarised): 7.7 min (12×12×12 k-mesh for the non-self-consistent bands) and 20 min (18×18×18 k-mesh for the non-self-consistent bands) on 8 vCPUs (Intel Xeon).", "Together these used 3.9 vCPU-hours."]}}